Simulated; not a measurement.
{"subject": "A step of wet etching: the Si–N bond of Si(NH₂)₂(OH)–NHSiH₃, attacked in water by F⁻, with no further water molecules", "context": "The cluster is a free molecule that stands for one site of silicon nitride, with no lattice to hold it. The etchant is met in ammonium fluoride and buffered HF. Clusters and etchants are crossed systematically, so this needn't be a workable etch, and one step's rate isn't a film's etch rate.", "cluster_smiles": "N[Si:1](N)(O)[NH:2][SiH3]", "etchant_smiles": "[F-:3]", "numbered_atoms": "1 is the centre, 2 leaves it, and 3 or an atom like it attacks. Protons on N, O, S and halogens are free to move, so the names are of the starting forms.", "total_charge": -1, "method": {"search": "A learned potential (OrbMol-v2), with a correction for the solvent that we fitted to DFT, searched at random for the complexes, intermediates and saddles, with protons passing directly or by way of the other molecules. It kept only paths on which the named etchant breaks the named bond, though a water may bind the centre too, and which leave the cluster's other bonds whole. So an attack by another of the molecules, on another bond or on a capping group may be faster. Most of that search ran on a quicker network that we taught to copy the potential, which then refined the lowest. All structures are closed shells, so no path by way of radicals, or of the solid's own electrons and holes, was searched.", "structures_and_vibrations": "B3LYP-D4 in PySCF, in a C-PCM continuum of water with SMD's radii (but at least 2 Å for metals), then converged the lowest candidates, followed each saddle downhill to both its ends by relaxations in short steps, and gave the vibrations, by differences of its forces. Its basis is def2-SVP on H to F, and def2-TZVP on heavier atoms without the main groups' f functions, with diffuse functions on N, chalcogens and halogens. Every structure, vibration and energy here is from DFT or beyond. ", "energies": "Final energies are single points by PySCF, in the def2-TZVPD basis with density fitting, in SMD's continuum of water at 25 °C, with SMD18's radii for Br and I and at least 2 Å for each metal. Elements past Kr have def2's scalar-relativistic core potentials, and there is no other relativity, no spin–orbit coupling and no counterpoise correction. The second continuum is C-PCM, with 1.2 times the van der Waals radii (1.32 Å for H, and at least 2.4 Å for metals) and no surface tensions. The values in a vacuum are on the same structures. There most ions with two or more negative charges don't bind their last electrons, which only the basis holds in. CCSD(T) is a composite estimate of its basis limit in a vacuum, with ωB97M-V's solvation energy added: Hartree–Fock in quadruple zeta, MP2's correlation extrapolated from triple and quadruple zeta (both by PySCF), and Psi4's DLPNO-CCSD(T) less its local MP2 in triple zeta, with its normal cut-offs, but for a tight one on pairs and looser ones on triples. The bases are jun-cc-pV(n+d)Z for H, B to F and Al to Cl, cc-pwCVnZ for the d block, and aug-cc-pwCVnZ less its highest diffuse shell for the heavier p block, with core potentials from Cu on. The d block's outer cores and the heavier p block's d shells are correlated, and other cores are frozen. On 14 small reactions of ours, the local approximation was 0.014 eV (0.6% of their mean size) from canonical CCSD(T) on average, and at most 0.04 eV (3%), and bound every complex a little too weakly.", "charges_and_bond_orders": "Charges, Wiberg's bond orders (both in intrinsic atomic orbitals) and frontier levels are ωB97M-V's in SMD. Atoms are numbered by their lines in that point's own structure, and angles are in degrees.", "free_energies": "A free energy adds to each method's energy the zero-point and thermal terms of a rigid rotor and harmonic oscillator, with Grimme's free-rotor entropy for soft modes, at 1 mol/L. Each state is the lowest arrangement that was found for it, with no symmetry number or entropy of conformers, so values are for one bond. Changes of conformer and of hydrogen bonds, the moves of protons away from an intermediate's centre or within the reactants' and products' complexes, and a metal's uptake of water are all taken to be fast.", "barriers_and_rates": "The barrier is the largest rise in free energy along the path, from the separate reactants, their complex, or any intermediate that is reached before that rise's top. B3LYP-D4, with estimated thermal terms, judges which minima off the path are so reached. But where such a minimum seemed deep enough to raise the barrier, and its way in lay within about 30 kJ/mol of that top, ωB97M-V at 25 °C settles it for all methods. Every method's barrier is along the path that is lowest by ωB97M-V, which needn't be its own lowest. Rates are Eyring's, with no tunnelling or recrossing. The continuum is that of pure water at 25 °C at every temperature, which is a rough stand-in for a hot or concentrated bath, and its own entropy is counted in the energy. Bringing molecules together costs a gas's entropy here, so a barrier from the separate reactants probably grows too fast with temperature, by roughly 15 kJ/mol in 100 K, and these rates give no reliable activation energy."}, "known_errors": "These calculations missed their check against measurements, in every method. On 31 measured rates of molecules in water, ωB97M-V's barriers are 13 kJ/mol (17%) off on average, which is over a hundredfold in rate. It orders 49 of 53 clearly different pairs of molecules' rates rightly, but its differences are about as far off as the measured ones are large. Against 19 etch rates of Si, Ge and their compounds, each taken as one site's barrier, it's 27 kJ/mol (30%) off, and orders only 16 of 21 clear pairs rightly, so it doesn't predict selectivities. Its 22 activation energies are 30 kJ/mol (51%) too low on average. No molecule tested an oxidation, fluoride's attack on Si, or any bond of Si or Ge but Si–O, and nothing tested HfO₂, ZrO₂, a low-k film or any III–V compound but AlN. For Si–N bonds, ωB97M-V's barriers are 38 kJ/mol (40%) too low on average against six etch rates of silicon nitride, and they wrongly make it faster than silica in dilute HF. The continuum alone hydrates a small ion too weakly, so with few waters the separate reactants lie too high, by tens of kJ/mol where there are none, and the levels above them are too low. The barrier can still be much higher, with so little water to carry a proton or hydrate the group that leaves. In our own tests, three new searches in place of the one, with an earlier and less thorough way of following them up, moved 102 barriers by 4 kJ/mol (6%) on average, 13 of them by over 10, and by at most 26. Converging and vibrating the structures again in a triple-zeta basis on every atom moved 21 smaller cases' barriers by 1.2 kJ/mol (1.4%) on average, and by at most 4. The forces leave out the grid's response. Adding it, on a finer grid, moved 34 structures' free energies by 0.3 kJ/mol on average (0.4% of a typical barrier), and by at most 3.", "separate_reactants": {"about": "The zero of every level is the cluster alone at 1 mol/L, and the etchant together with its waters at 1 mol/L, each in the continuum.", "cluster": {"centre": "Si2", "centre's_charge": 1.8, "centre's_neighbours": [{"atoms": "Si2–N5", "group": "NH(Si), which leaves", "length_ang": 1.723, "bond_order": 0.75, "charge": -1.21, "hydrogen_bonds_accepted": 0}, {"atoms": "Si2–N1", "group": "NH₂", "length_ang": 1.705, "bond_order": 0.84, "charge": -1.05, "hydrogen_bonds_accepted": 0, "angle_from_the_leaving_atom": 107}, {"atoms": "Si2–N3", "group": "NH₂", "length_ang": 1.713, "bond_order": 0.81, "charge": -1.06, "hydrogen_bonds_accepted": 0, "angle_from_the_leaving_atom": 121}, {"atoms": "Si2–O4", "group": "OH", "length_ang": 1.667, "bond_order": 0.7, "charge": -0.92, "hydrogen_bonds_accepted": 0, "angle_from_the_leaving_atom": 100}], "highest_filled_eV": -9.376, "lowest_empty_eV": 0.776}, "etchant_with_its_waters": {"molecules": "F⁻", "highest_filled_eV": -10.196}}, "mechanism": "associative: the centre takes a new group, and the bond breaks afterwards", "lowest_path_found": [{"point": "the reactants' complex", "molecules": "Si₂H₉N₃O + F⁻", "free_energy_at_25_C_kJ_per_mol": {"ωB97M-V": -25.3, "PBE0-D3(BJ)": -29.4, "r²SCAN-D4": -35.2, "LC-ωPBE-D3(BJ)": -22.7, "CCSD(T)": -27.3, "ωB97M-V in C-PCM": -25.5}, "energy_without_thermal_terms_by_ωB97M-V_kJ_per_mol": -48.5, "centre": "Si2", "centre's_charge": 1.78, "centre's_neighbours": [{"atoms": "Si2–N5", "group": "NH(Si), which leaves", "length_ang": 1.733, "bond_order": 0.73, "charge": -1.21, "hydrogen_bonds_accepted": 0}, {"atoms": "Si2–N1", "group": "NH₂", "length_ang": 1.718, "bond_order": 0.81, "charge": -1.06, "hydrogen_bonds_accepted": 0, "angle_from_the_leaving_atom": 106}, {"atoms": "Si2–N3", "group": "NH₂", "length_ang": 1.722, "bond_order": 0.79, "charge": -1.06, "hydrogen_bonds_accepted": 0, "angle_from_the_leaving_atom": 118}, {"atoms": "Si2–O4", "group": "OH", "length_ang": 1.635, "bond_order": 0.78, "charge": -0.99, "hydrogen_bonds_accepted": 0, "angle_from_the_leaving_atom": 102}]}, {"point": "saddle 1", "what": "Between the two ends of its descents, Si2–F7 forms.", "unstable_mode_per_cm": "170i", "that_mode_mostly_changes": ["Si2–F7"], "free_energy_at_25_C_kJ_per_mol": {"ωB97M-V": 7.7, "PBE0-D3(BJ)": 12.0, "r²SCAN-D4": 2.1, "LC-ωPBE-D3(BJ)": 16.5, "CCSD(T)": 8.3, "ωB97M-V in C-PCM": 9.3}, "energy_without_thermal_terms_by_ωB97M-V_kJ_per_mol": -22.2, "centre": "Si2", "centre's_charge": 1.78, "centre's_neighbours": [{"atoms": "Si2–N5", "group": "NH(Si), which leaves", "length_ang": 1.74, "bond_order": 0.71, "charge": -1.21, "hydrogen_bonds_accepted": 0}, {"atoms": "Si2–N1", "group": "NH₂", "length_ang": 1.725, "bond_order": 0.79, "charge": -1.05, "hydrogen_bonds_accepted": 0, "angle_from_the_leaving_atom": 118}, {"atoms": "Si2–N3", "group": "NH₂", "length_ang": 1.753, "bond_order": 0.72, "charge": -1.07, "hydrogen_bonds_accepted": 0, "angle_from_the_leaving_atom": 104}, {"atoms": "Si2–O4", "group": "OH", "length_ang": 1.677, "bond_order": 0.7, "charge": -0.95, "hydrogen_bonds_accepted": 0, "angle_from_the_leaving_atom": 114}, {"atoms": "Si2–F7", "group": "F", "length_ang": 2.32, "bond_order": 0.18, "charge": -0.82, "hydrogen_bonds_accepted": 0, "angle_from_the_leaving_atom": 80}]}, {"point": "intermediate 1", "what": "an adduct", "molecules": "Si₂H₉N₃OF⁻", "free_energy_at_25_C_kJ_per_mol": {"ωB97M-V": -28.3, "PBE0-D3(BJ)": -21.4, "r²SCAN-D4": -34.6, "LC-ωPBE-D3(BJ)": -16.4, "CCSD(T)": -33.2, "ωB97M-V in C-PCM": -26.1}, "energy_without_thermal_terms_by_ωB97M-V_kJ_per_mol": -62.7, "centre": "Si2", "centre's_charge": 1.77, "centre's_neighbours": [{"atoms": "Si2–N5", "group": "NH(Si), which leaves", "length_ang": 1.766, "bond_order": 0.68, "charge": -1.19, "hydrogen_bonds_accepted": 0}, {"atoms": "Si2–N1", "group": "NH₂", "length_ang": 1.751, "bond_order": 0.75, "charge": -1.06, "hydrogen_bonds_accepted": 0, "angle_from_the_leaving_atom": 119}, {"atoms": "Si2–N3", "group": "NH₂", "length_ang": 1.756, "bond_order": 0.74, "charge": -1.06, "hydrogen_bonds_accepted": 0, "angle_from_the_leaving_atom": 117}, {"atoms": "Si2–O4", "group": "OH", "length_ang": 1.778, "bond_order": 0.55, "charge": -0.99, "hydrogen_bonds_accepted": 0, "angle_from_the_leaving_atom": 94}, {"atoms": "Si2–F7", "group": "F", "length_ang": 1.805, "bond_order": 0.4, "charge": -0.68, "hydrogen_bonds_accepted": 0, "angle_from_the_leaving_atom": 86}]}, {"point": "saddle 2", "what": "Between the two ends of its descents, Si2–N5 breaks and H12 moves from O4 to N5.", "unstable_mode_per_cm": "184i", "that_mode_mostly_changes": ["N5–H12", "Si2–N5"], "free_energy_at_25_C_kJ_per_mol": {"ωB97M-V": 44.1, "PBE0-D3(BJ)": 42.7, "r²SCAN-D4": 30.1, "LC-ωPBE-D3(BJ)": 60.5, "CCSD(T)": 38.5, "ωB97M-V in C-PCM": 45.1}, "energy_without_thermal_terms_by_ωB97M-V_kJ_per_mol": 22.4, "centre": "Si2", "centre's_charge": 1.86, "centre's_neighbours": [{"atoms": "Si2–N5", "group": "NH(Si), which leaves", "length_ang": 2.633, "bond_order": 0.15, "charge": -1.24, "hydrogen_bonds_accepted": 1}, {"atoms": "Si2–N1", "group": "NH₂", "length_ang": 1.719, "bond_order": 0.79, "charge": -1.07, "hydrogen_bonds_accepted": 0, "angle_from_the_leaving_atom": 84}, {"atoms": "Si2–N3", "group": "NH₂", "length_ang": 1.72, "bond_order": 0.78, "charge": -1.06, "hydrogen_bonds_accepted": 0, "angle_from_the_leaving_atom": 88}, {"atoms": "Si2–O4", "group": "OH", "length_ang": 1.654, "bond_order": 0.73, "charge": -0.99, "hydrogen_bonds_accepted": 0, "angle_from_the_leaving_atom": 69}, {"atoms": "Si2–F7", "group": "F", "length_ang": 1.654, "bond_order": 0.56, "charge": -0.62, "hydrogen_bonds_accepted": 0, "angle_from_the_leaving_atom": 170}], "other_changing_bonds": [{"atoms": "O4–H12", "length_ang": 1.027, "bond_order": 0.65}, {"atoms": "N5–H12", "length_ang": 1.663, "bond_order": 0.17}]}, {"point": "the products' complex", "molecules": "SiH₄N₂OF⁻ + SiH₅N", "free_energy_at_25_C_kJ_per_mol": {"ωB97M-V": -37.3, "PBE0-D3(BJ)": -35.2, "r²SCAN-D4": -46.9, "LC-ωPBE-D3(BJ)": -25.0, "CCSD(T)": -42.7, "ωB97M-V in C-PCM": -26.0}, "energy_without_thermal_terms_by_ωB97M-V_kJ_per_mol": -62.1, "centre": "Si2", "centre's_charge": 1.81, "centre's_neighbours": [{"atoms": "Si2–N5", "group": "NH₂(Si), which leaves", "length_ang": 3.674, "bond_order": 0, "charge": -1.06, "hydrogen_bonds_accepted": 0}, {"atoms": "Si2–N1", "group": "NH₂", "length_ang": 1.732, "bond_order": 0.75, "charge": -1.08, "hydrogen_bonds_accepted": 0}, {"atoms": "Si2–N3", "group": "NH₂", "length_ang": 1.717, "bond_order": 0.77, "charge": -1.07, "hydrogen_bonds_accepted": 0}, {"atoms": "Si2–O4", "group": "O", "length_ang": 1.579, "bond_order": 1.05, "charge": -1.21, "hydrogen_bonds_accepted": 1}, {"atoms": "Si2–F7", "group": "F", "length_ang": 1.664, "bond_order": 0.54, "charge": -0.63, "hydrogen_bonds_accepted": 0}]}], "barrier": {"at_25_C_kJ_per_mol": {"ωB97M-V": 72.4, "PBE0-D3(BJ)": 72.1, "r²SCAN-D4": 65.3, "LC-ωPBE-D3(BJ)": 83.2, "CCSD(T)": 71.7, "ωB97M-V in C-PCM": 71.2}, "range_over_the_methods_kJ_per_mol": 17.9, "that_range_as_percent_of_ωB97M-V's_barrier": 25, "by_ωB97M-V_it_runs": "from intermediate 1 to saddle 2", "its_parts_by_ωB97M-V_kJ_per_mol": {"energy_in_a_vacuum": 66.7, "the_continuum": 18.4, "zero_point_energy": -9.5, "thermal_enthalpy": 0.3, "minus_T_times_entropy": -3.5}, "the_same_rise_by_the_structures'_B3LYP-D4_kJ_per_mol": 69.4}, "rates": [{"celsius": 25, "barrier_by_ωB97M-V_kJ_per_mol": 72.4, "log10_of_the_rate_per_second_with_1_mol_per_L_of_etchant": {"ωB97M-V": 0.1, "PBE0-D3(BJ)": 0.2, "r²SCAN-D4": 1.3, "LC-ωPBE-D3(BJ)": -1.8, "CCSD(T)": 0.2, "ωB97M-V in C-PCM": 0.3}, "log10_of_the_dilute_rate_constant_from_the_separate_reactants_by_ωB97M-V_L_per_mol_s": 5.1}, {"celsius": 80, "barrier_by_ωB97M-V_kJ_per_mol": 72.1, "log10_of_the_rate_per_second_with_1_mol_per_L_of_etchant": {"ωB97M-V": 2.2, "PBE0-D3(BJ)": 2.1, "r²SCAN-D4": 3.1, "LC-ωPBE-D3(BJ)": 0.5, "CCSD(T)": 2.3, "ωB97M-V in C-PCM": 2.3}}], "net_reaction": {"about": "That bond's reaction with the neutral reagent, between separate molecules in the continuum with no explicit water, each at 1 mol/L but for water, which is pure. Against eight measured equilibria, ωB97M-V's net reactions are 28 kJ/mol (109%) too favourable for the four in which HF replaces a borate's OH, and 6 (47%) off on average for the rest. Against the NBS tables (Wagman et al., J. Phys. Chem. Ref. Data 11, Suppl. 2, 1982), ωB97M-V in SMD hydrates a lone HF 14 kJ/mol (43%) too weakly, and a water 4 kJ/mol (16%) too strongly, which by itself makes the side with HF too high.", "smiles": "F + N[Si](N)(O)N[SiH3] >> N[SiH3] + N[Si](N)(O)F", "free_energy_at_25_C_kJ_per_mol": {"ωB97M-V": -82.7, "PBE0-D3(BJ)": -78.6, "r²SCAN-D4": -87.0, "LC-ωPBE-D3(BJ)": -78.6, "CCSD(T)": -80.7, "ωB97M-V in C-PCM": -83.0}, "energy_without_thermal_terms_by_ωB97M-V_kJ_per_mol": -74.8}, "other_saddles_or_held_points": {"about": "These are the structures' own B3LYP-D4 energies, with no thermal terms, above the reactants' complex. None is on the paths above.", "list": [{"between": ["the reactants' complex", "the products' complex"], "is_a_saddle": true, "energy_kJ_per_mol": 114.6, "changing_bonds_ang": ["Si–N 1.96", "Si–F 2.58"]}, {"between": ["the reactants' complex", "an adduct"], "is_a_saddle": true, "energy_kJ_per_mol": 117.3, "changing_bonds_ang": ["Si–F 2.16"]}, {"between": ["the products' complex", "an adduct"], "is_a_saddle": true, "energy_kJ_per_mol": 119.4, "changing_bonds_ang": ["Si–N 2.25"]}]}, "starts_in_the_search": 12097, "series": ["Si–NHSiH₃, with NH₂ or OH on the centre, in which what changes is the number of OH groups on the centre", "Si(NH₂)₂(OH)–NHSiH₃ with each etchant"], "structures_ang": {"the separate cluster": ["N -0.468 0.579 2.081", "Si -0.015 0.574 0.437", "N 1.290 1.677 0.331", "O -1.118 1.071 -0.710", "N 0.180 -1.072 -0.034", "Si -0.251 -1.839 -1.521", "H -0.494 1.441 2.620", "H -1.112 -0.114 2.453", "H 1.650 1.953 -0.581", "H 2.042 1.643 1.017", "H -1.260 2.024 -0.802", "H 0.674 -1.667 0.631", "H -1.722 -1.955 -1.709", "H 0.326 -3.207 -1.509", "H 0.279 -1.109 -2.703"], "the reactants' complex": ["N 1.479 0.349 -1.536", "Si 0.101 -0.048 -0.590", "N -0.773 -1.150 -1.584", "O -0.933 1.133 -0.132", "N 0.706 -0.611 0.933", "Si 0.166 -0.185 2.512", "F -2.325 2.304 -1.751", "H 1.374 0.589 -2.519", "H 2.248 0.869 -1.118", "H -1.713 -1.425 -1.308", "H -0.287 -1.937 -2.010", "H -1.526 1.621 -0.846", "H 1.449 -1.308 0.897", "H -1.286 -0.443 2.717", "H 0.393 1.248 2.842", "H 0.924 -1.006 3.493"], "saddle 1": ["N 0.860 -0.312 2.043", "Si -0.232 -0.409 0.711", "N -1.068 1.125 0.856", "O -1.555 -1.426 0.881", "N 0.428 -0.383 -0.898", "Si 0.243 0.850 -2.074", "F 0.680 -2.541 0.616", "H 1.675 -0.918 2.048", "H 1.074 0.609 2.420", "H -1.933 1.259 0.335", "H -0.528 1.987 0.838", "H -1.182 -2.324 0.798", "H 0.943 -1.221 -1.165", "H 0.977 0.433 -3.301", "H -1.173 1.103 -2.464", "H 0.792 2.168 -1.647"], "intermediate 1": ["N -0.896 1.718 -0.942", "Si 0.171 0.397 -0.515", "N 1.923 0.510 -0.557", "O 0.069 -0.235 -2.174", "N -0.526 -1.055 0.209", "Si -0.814 -1.322 1.874", "F 0.232 1.055 1.164", "H -0.907 2.547 -0.356", "H -0.998 1.967 -1.923", "H 2.387 0.584 -1.459", "H 2.400 1.077 0.139", "H 0.567 -1.055 -2.287", "H -0.821 -1.792 -0.427", "H 0.403 -1.305 2.734", "H -1.797 -0.399 2.510", "H -1.395 -2.693 2.010"], "saddle 2": ["N 0.235 2.290 0.182", "Si 0.659 0.882 1.071", "N 1.793 -0.217 0.388", "O -0.557 0.255 2.000", "N -1.181 -0.263 -0.425", "Si -1.120 -1.702 -1.296", "F 1.620 1.561 2.233", "H -0.236 2.158 -0.708", "H 0.951 3.011 0.099", "H 2.522 -0.569 1.008", "H 1.445 -0.969 -0.200", "H -1.113 -0.141 1.232", "H -1.828 0.435 -0.801", "H -0.004 -2.549 -0.766", "H -0.855 -1.585 -2.774", "H -2.331 -2.599 -1.243"], "the products' complex": ["N 1.851 0.766 -1.084", "Si 1.151 1.346 0.391", "N 1.204 0.010 1.468", "O -0.262 2.051 0.400", "N -2.143 -0.072 -0.404", "Si -1.552 -1.683 -0.464", "F 2.309 2.460 0.825", "H 1.358 0.011 -1.559", "H 2.147 1.457 -1.772", "H 2.053 -0.532 1.611", "H 0.613 -0.006 2.295", "H -1.512 0.685 -0.089", "H -3.093 0.084 -0.068", "H -1.287 -2.349 0.846", "H -2.556 -2.527 -1.167", "H -0.280 -1.701 -1.230"]}, "run_times": ["search by a learned potential (OrbMol-v2) plus a model of solvation, 2 runs (15 to 16 atoms): 139 to 1,210 s each on 16 vCPUs (AMD EPYC).", "convergence of saddles, with the descents to their ends, by B3LYP-D4 in C-PCM water, in PySCF, 5 runs (16 atoms): 375 to 914 s each on 4 vCPUs (AMD EPYC, Intel Xeon).", "relaxation of the lowest candidates by B3LYP-D4 in C-PCM water, in PySCF, 8 runs (1 to 16 atoms): 10 to 254 s each on 4 vCPUs (AMD EPYC, Intel Xeon).", "vibrations by B3LYP-D4 in C-PCM water, in PySCF, 6 runs (15 to 16 atoms): 123 to 206 s each on 16 vCPUs (AMD EPYC, Intel Xeon).", "def2-TZVPD single points in PySCF, in four functionals in SMD water, and in ωB97M-V also in C-PCM and a vacuum, 13 runs (1 to 16 atoms): 8 to 297 s each on 4 vCPUs (AMD EPYC, Intel Xeon).", "search by a learned potential (OrbMol-v2) plus a model of solvation, 3 runs (2 to 10 atoms): 11 to 41 s each on 4 vCPUs (AMD EPYC).", "vibrations by B3LYP-D4 in C-PCM water, in PySCF, 3 runs (2 to 10 atoms): 7 to 106 s each on 4 vCPUs (AMD EPYC)."]}